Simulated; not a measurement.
{"series": "Core levels after adsorption of oxidants on bare TiN(100)", "what_changes": "the oxidant", "about": "These values are gathered from the members' own records, and the series may have further members that aren't given here. A pair of members is compared in the methods that have both. The methods disagree on it if two put it in opposite orders, each by more than any stated margin, and it's otherwise too close to tell if one is within that margin. Signs are counted likewise. A percentage is null where the mean size is within the margin. Agreement between methods doesn't show that they're right.", "quantities": [{"quantity": "O 1s binding energy from the Fermi level, in eV", "methods_and_checks": ["Plane-wave PAW DFT in VASP 6.6.1, as the difference of total energies with and without a core hole, corrected on a surface for the hole's periodic images. Each functional takes the same structure, which r²SCAN+rVV10 in our DFT code relaxed, mostly from a learned potential's proposal. Each element's binding energies are tied to one measured line, so the functionals' agreement on their size shows little, and it's their changes between members that test them. The runs have a frozen core, and on our test molecules r²SCAN's 2p shifts of Al, Si, P and S were on average 6 to 7% larger than all-electron PySCF's, by up to 0.6 eV, and some metals' were off by as large a share or more. A small shift whose initial- and final-state parts nearly cancel can be off by a larger one. A member with unlike atoms of an element gives the sort that its note names. Unless the quantity names an element, that atom can be of another element from one member to the next, as the one that binds comes first. Outside metals each face has its own zero, its vacuum level, so a change of binding energy between faces includes that of their potentials, and spectra wouldn't show it as it stands. Members can differ in their site and coverage, and their own records have the known errors."], "members": [{"member": "H2O", "note": "1s of O in H2O, bonded to 2 H, and to Ti of the surface; its sort is unchecked against measurements", "r²SCAN": 534.26, "RPBE": 534.08, "PBEsol": 534.08}, {"member": "H2O2", "note": "1s of O in H2O2, bonded to H and O, and to Ti of the surface; its sort is unchecked against measurements", "r²SCAN": 533.57, "RPBE": 533.4, "PBEsol": 533.49}, {"member": "O2", "note": "1s of O in O2, bonded to O, and to Ti of the surface; its sort is unchecked against measurements", "r²SCAN": 531.11, "RPBE": 531.08, "PBEsol": 531.22}, {"member": "O3", "note": "1s of O in O3, bonded to O, and to Ti of the surface; its sort is unchecked against measurements", "r²SCAN": 530.94, "RPBE": 530.87, "PBEsol": 531.01}, {"member": "N2O", "note": "1s of O in N2O, bonded to N, and to Ti of the surface; its sort is unchecked against measurements", "r²SCAN": 531.51, "RPBE": 531.44, "PBEsol": 531.57}, {"member": "CO2", "note": "1s of O in CO2, bonded to C, and to Ti of the surface; its sort is unchecked against measurements", "r²SCAN": 531.47, "RPBE": 531.36, "PBEsol": 531.45}], "agreement": {"margin": 0.1, "all methods": {"on_each_member's_sign": {"agree": 6, "disagree": 0}, "on_each_pair's_order": {"agree": 14, "disagree": 0, "too_close_to_tell": 1}}, "RPBE against r²SCAN": {"on_each_member's_sign": {"agree": 6, "disagree": 0}, "on_each_pair's_order": {"agree": 14, "disagree": 0, "too_close_to_tell": 1}, "mean_difference": -0.105, "mean_absolute_difference_as_percent_of_the_mean_size": 0.0, "mean_absolute_difference_in_changes_between_members_as_percent_of_their_mean_size": 4.5}, "PBEsol against r²SCAN": {"on_each_member's_sign": {"agree": 6, "disagree": 0}, "on_each_pair's_order": {"agree": 14, "disagree": 0, "too_close_to_tell": 1}, "mean_difference": -0.00667, "mean_absolute_difference_as_percent_of_the_mean_size": 0.0, "mean_absolute_difference_in_changes_between_members_as_percent_of_their_mean_size": 8.2}}}, {"quantity": "shift of the named atom's line from the free molecule's, in eV", "methods_and_checks": ["Plane-wave PAW DFT in VASP 6.6.1, as the difference of total energies with and without a core hole, corrected on a surface for the hole's periodic images. Each functional takes the same structure, which r²SCAN+rVV10 in our DFT code relaxed, mostly from a learned potential's proposal. Each element's binding energies are tied to one measured line, so the functionals' agreement on their size shows little, and it's their changes between members that test them. The runs have a frozen core, and on our test molecules r²SCAN's 2p shifts of Al, Si, P and S were on average 6 to 7% larger than all-electron PySCF's, by up to 0.6 eV, and some metals' were off by as large a share or more. A small shift whose initial- and final-state parts nearly cancel can be off by a larger one. A member with unlike atoms of an element gives the sort that its note names. Unless the quantity names an element, that atom can be of another element from one member to the next, as the one that binds comes first. Outside metals each face has its own zero, its vacuum level, so a change of binding energy between faces includes that of their potentials, and spectra wouldn't show it as it stands. Members can differ in their site and coverage, and their own records have the known errors."], "members": [{"member": "H2O", "note": "1s of O in H2O, bonded to 2 H, and to Ti of the surface; counted from free H2O's O bonded to 2 H; its sort is unchecked against measurements", "r²SCAN": -2.93, "RPBE": -3.19, "PBEsol": -2.91}, {"member": "H2O2", "note": "1s of O in H2O2, bonded to H and O, and to Ti of the surface; counted from free H2O2's O bonded to H and O; its sort is unchecked against measurements", "r²SCAN": -4.6, "RPBE": -4.82, "PBEsol": -4.58}, {"member": "O3", "note": "1s of O in O3, bonded to O, and to Ti of the surface; counted from free O3's O bonded to O; its sort is unchecked against measurements", "r²SCAN": -8.1, "RPBE": -8.08, "PBEsol": -7.86}, {"member": "N2O", "note": "1s of O in N2O, bonded to N, and to Ti of the surface; counted from free N2O's O bonded to N; its sort is unchecked against measurements", "r²SCAN": -7.59, "RPBE": -7.58, "PBEsol": -7.35}, {"member": "CO2", "note": "1s of O in CO2, bonded to C, and to Ti of the surface; counted from free CO2's O bonded to C; its sort is unchecked against measurements", "r²SCAN": -7.27, "RPBE": -7.27, "PBEsol": -7.07}], "agreement": {"margin": 0.1, "all methods": {"on_each_member's_sign": {"agree": 5, "disagree": 0}, "on_each_pair's_order": {"agree": 10, "disagree": 0}}, "RPBE against r²SCAN": {"on_each_member's_sign": {"agree": 5, "disagree": 0}, "on_each_pair's_order": {"agree": 10, "disagree": 0}, "mean_difference": -0.09, "mean_absolute_difference_as_percent_of_the_mean_size": 1.7, "mean_absolute_difference_in_changes_between_members_as_percent_of_their_mean_size": 5.9}, "PBEsol against r²SCAN": {"on_each_member's_sign": {"agree": 5, "disagree": 0}, "on_each_pair's_order": {"agree": 10, "disagree": 0}, "mean_difference": 0.144, "mean_absolute_difference_as_percent_of_the_mean_size": 2.4, "mean_absolute_difference_in_changes_between_members_as_percent_of_their_mean_size": 5.0}}}, {"quantity": "shift from the substrate's own line, of a surface atom that the species has changed, in eV", "methods_and_checks": ["Plane-wave PAW DFT in VASP 6.6.1, as the difference of total energies with and without a core hole, corrected on a surface for the hole's periodic images. Each functional takes the same structure, which r²SCAN+rVV10 in our DFT code relaxed, mostly from a learned potential's proposal. Each element's binding energies are tied to one measured line, so the functionals' agreement on their size shows little, and it's their changes between members that test them. The runs have a frozen core, and on our test molecules r²SCAN's 2p shifts of Al, Si, P and S were on average 6 to 7% larger than all-electron PySCF's, by up to 0.6 eV, and some metals' were off by as large a share or more. A small shift whose initial- and final-state parts nearly cancel can be off by a larger one. A member with unlike atoms of an element gives the sort that its note names. Unless the quantity names an element, that atom can be of another element from one member to the next, as the one that binds comes first. Outside metals each face has its own zero, its vacuum level, so a change of binding energy between faces includes that of their potentials, and spectra wouldn't show it as it stands. Members can differ in their site and coverage, and their own records have the known errors."], "members": [{"member": "H2O", "note": "2p3/2 of surface Ti bonded to 5 N, and to O of the species; its sort is unchecked against measurements", "r²SCAN": 0.14, "RPBE": 0.11, "PBEsol": 0.11}, {"member": "H2O2", "note": "2p3/2 of surface Ti bonded to 5 N, and to O of the species; its sort is unchecked against measurements", "r²SCAN": 0.11, "RPBE": 0.08, "PBEsol": 0.08}, {"member": "O2", "note": "2p3/2 of surface Ti bonded to 5 N, and to O of the species; its sort is unchecked against measurements", "r²SCAN": 0.58, "RPBE": 0.47, "PBEsol": 0.44}, {"member": "O3", "note": "2p3/2 of surface Ti bonded to 5 N, and to O of the species; its sort is unchecked against measurements", "r²SCAN": 0.51, "RPBE": 0.41, "PBEsol": 0.38}, {"member": "N2O", "note": "2p3/2 of surface Ti bonded to 5 N, and to 2 N of the species; its sort is unchecked against measurements", "r²SCAN": 0.35, "RPBE": 0.26, "PBEsol": 0.23}, {"member": "CO2", "note": "2p3/2 of surface Ti bonded to 5 N, and to O of the species; its sort is unchecked against measurements", "r²SCAN": 0.31, "RPBE": 0.26, "PBEsol": 0.25}], "agreement": {"margin": 0.1, "all methods": {"on_each_member's_sign": {"agree": 5, "disagree": 0, "too_close_to_tell": 1}, "on_each_pair's_order": {"agree": 12, "disagree": 0, "too_close_to_tell": 3}}, "RPBE against r²SCAN": {"on_each_member's_sign": {"agree": 5, "disagree": 0, "too_close_to_tell": 1}, "on_each_pair's_order": {"agree": 12, "disagree": 0, "too_close_to_tell": 3}, "mean_difference": -0.0683, "mean_absolute_difference_as_percent_of_the_mean_size": 20.5, "mean_absolute_difference_in_changes_between_members_as_percent_of_their_mean_size": 18.6}, "PBEsol against r²SCAN": {"on_each_member's_sign": {"agree": 5, "disagree": 0, "too_close_to_tell": 1}, "on_each_pair's_order": {"agree": 12, "disagree": 0, "too_close_to_tell": 3}, "mean_difference": -0.085, "mean_absolute_difference_as_percent_of_the_mean_size": 25.5, "mean_absolute_difference_in_changes_between_members_as_percent_of_their_mean_size": 26.0}}}]}